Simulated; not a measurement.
{"formula": "Ca2ZnFeSi4O12", "space_group": "C2", "property": "dielectric response", "method": {"name": "r²SCAN+U (U = 2.5 eV on Fe) finite displacements for the vibrations and the Born charges, by forces and Berry phases, and HSE06 perturbation theory for the electronic permittivity, at 0 K, in its magnetic order", "program": "dft", "known_error": "In our tests of this method on magnetic insulators in which HSE06 gave a value, most of them with a U, the electronic permittivity was typically 5% from the measured one (12 crystals, whose mean errors reached 10%), and the static one typically 7% (15, many measured at room temperature, whose mean errors reached 21%)."}, "notes": ["Perturbation theory here doesn't take r²SCAN with spin, so the electronic permittivity is HSE06's, on the same structure.", "The indices and the reflectance, at normal incidence, hold well below the gap and above the vibrations, and the polarisability is by Clausius and Mossotti's relation. A single permittivity is a mean over directions, and the single index and the reflectance follow from the mean electronic permittivity. The principal indices are listed lowest first, and the birefringence is their spread.", "Tensors have x along a and y in the plane of a and b, and a Born tensor is that of the atom at its site's listed position, with a row for each direction of the field. An element's sites are numbered in the structure's order.", "The listed frequencies are harmonic, at Γ and transverse, with each degenerate set given once. Stability away from Γ wasn't calculated.", "The static permittivity is for a cell that keeps its shape, so it leaves out any part from a piezoelectric strain.", "The remaining notes are on the crystal's structure and ground state.", "In our tests on oxides, the gap in r²SCAN with a U missed measured ones by 0.5 eV on average, and was about as often too wide as too narrow.", "r²SCAN+U can choose the wrong magnetic order, or give one to a crystal that really has none."], "values": {"static_permittivity": 9.23, "electronic_permittivity": 2.97, "ionic_permittivity": 6.26, "refractive_index": 1.72, "principal_refractive_indices": [1.711, 1.719, 1.742], "birefringence": 0.032, "reflectance_below_the_gap": 0.071, "electronic_polarisability_Å3_per_formula_unit": 21.2, "static_permittivity_tensor": [[10.9, 0, -1.31], [0, 8.32, 0], [-1.31, 0, 8.51]], "electronic_permittivity_tensor": [[2.96, 0, 0.05], [0, 2.96, 0], [0.05, 0, 3.0]], "born_charges_e": [{"site": "Ca1", "mean": 2.49, "tensor": [[2.34, 0, 0.06], [0, 2.44, 0], [0.14, 0, 2.68]]}, {"site": "Ca2", "mean": 2.46, "tensor": [[2.38, 0, 0.15], [0, 2.43, 0], [0.12, 0, 2.57]]}, {"site": "Zn", "mean": 2.38, "tensor": [[2.41, 0, 0.1], [0, 2.47, 0], [0, 0, 2.27]]}, {"site": "Fe", "mean": 2.29, "tensor": [[2.38, 0, 0.04], [0, 2.4, 0], [-0.06, 0, 2.08]]}, {"site": "Si1", "mean": 3.24, "tensor": [[3.19, 0.22, 0.04], [-0.01, 3.12, 0.17], [0.09, 0.12, 3.42]]}, {"site": "Si2", "mean": 3.25, "tensor": [[3.22, -0.33, 0.06], [-0.01, 3.16, -0.17], [0.12, -0.02, 3.39]]}, {"site": "O1", "mean": -1.87, "tensor": [[-2.27, -0.11, -0.22], [-0.06, -1.67, 0.04], [-0.27, -0.02, -1.67]]}, {"site": "O2", "mean": -1.87, "tensor": [[-2.19, 0.11, -0.23], [0.02, -1.66, -0.02], [-0.27, 0.01, -1.75]]}, {"site": "O3", "mean": -1.86, "tensor": [[-1.73, -0.5, -0.19], [-0.47, -2.09, -0.16], [-0.15, -0.06, -1.75]]}, {"site": "O4", "mean": -1.88, "tensor": [[-1.81, 0.62, -0.15], [0.52, -2.09, 0.15], [-0.08, -0.04, -1.73]]}, {"site": "O5", "mean": -1.91, "tensor": [[-1.57, -0.18, 0.24], [-0.16, -1.82, 0.59], [0.22, 0.64, -2.33]]}, {"site": "O6", "mean": -1.92, "tensor": [[-1.58, 0.23, 0.28], [0.15, -1.82, -0.6], [0.24, -0.7, -2.36]]}], "infrared_active_frequencies_cm-1": [106, 119, 126, 144, 147, 149, 160, 166, 180, 182, 186, 209, 215, 225, 235, 257, 259, 278, 278, 283, 295, 298, 311, 333, 334, 342, 361, 374, 376, 385, 406, 431, 440, 456, 478, 490, 493, 495, 501, 519, 544, 617, 656, 675, 706, 863, 864, 884, 900, 946, 959, 965, 1008, 1019, 1024, 1034, 1053], "permittivity_that_each_adds": [0.01, 0.92, 0.0, 0.04, 0.24, 0.04, 0.26, 0.01, 0.08, 0.16, 0.68, 0.04, 0.51, 0.14, 0.0, 0.02, 0.1, 0.06, 0.18, 0.01, 0.64, 0.0, 0.0, 0.03, 0.0, 0.04, 0.02, 0.0, 0.03, 0.12, 0.08, 0.05, 0.58, 0.19, 0.05, 0.07, 0.04, 0.0, 0.03, 0.0, 0.0, 0.06, 0.0, 0.01, 0.0, 0.22, 0.0, 0.0, 0.06, 0.12, 0.06, 0.01, 0.0, 0.01, 0.0, 0.11, 0.08], "other_optical_frequencies_cm-1": [], "highest_polar_longitudinal_frequency_cm-1": 1130}, "structure": {"cell": {"a": 9.825, "b": 8.993, "c": 5.261, "beta": 105.33}, "sites": [["Ca", "2a", 0, 0, 0], ["Ca", "2b", 0, 0.5988, 0.5], ["Zn", "2a", 0, 0.3922, 0], ["Fe", "2b", 0, 0.2059, 0.5], ["Si", "4c", 0.2124, 0.705, 0.0168], ["Si", "4c", 0.2131, 0.89, 0.5185], ["O", "4c", 0.1174, 0.3891, 0.3956], ["O", "4c", 0.1186, 0.2093, 0.9032], ["O", "4c", 0.138, 0.5495, 0.9254], ["O", "4c", 0.1377, 0.0445, 0.427], ["O", "4c", 0.1491, 0.8165, 0.7543], ["O", "4c", 0.1509, 0.7782, 0.2561]], "relaxed_in": "r²SCAN+U (U = 2.5 eV on Fe)", "starting_structure": "a calculated one from the Materials Project"}, "ground_state": {"method": "r²SCAN+U", "program": "dft", "energy_above_hull_meV_per_atom": 6, "magnetic_order": "antiferromagnetic"}, "notes_on_the_results": {"notes": ["Of the 6.26 that the ions add to the mean permittivity, 0.92 comes from the vibration at 119 cm⁻¹ (kinetic energy 51% Ca, 28% O and 16% Zn), 0.68 from that at 186 cm⁻¹ (50% O, 19% Zn, 16% Fe and 12% Ca) and 0.64 from that at 295 cm⁻¹ (44% Ca, 40% O and 12% Si). The polar vibrations' mean frequency, weighted by what each adds and taken over inverse squares, is 202 cm⁻¹.", "The lowest optical vibration's kinetic energy is 62% Ca, 13% Si and 13% O, and the highest one's 58% O and 42% Si.", "For comparison, the crystal was relaxed again and calculated wholly in PBEsol, with a U of 3.5 eV on Fe. Its volume there is 0.3% smaller. Its gap on the k-mesh is then 2.73 eV. That gives a mean electronic permittivity of 3.33 and a static one of 9.97, with the lowest vibration at 103 cm⁻¹. That relaxation, and any run in PBEsol with phonons or Berry phases, count in this record's times, but not in its values."]}, "run_times": {"this_property": ["r²SCAN+U finite-difference Γ-point phonons with their ground state (40 atoms, 24 k-points, spin-polarised): 40 min on 16 vCPUs (AMD EPYC).", "r²SCAN+U single point with Berry-phase polarisation, 61 runs (40 atoms, 45 k-points, spin-polarised): 24 s to 1.7 min each on 16 vCPUs, summing to 85 min.", "HSE06 single point (40 atoms, 6 k-points, spin-polarised): 8.2 min on 16 vCPUs (AMD EPYC).", "HSE06 DFPT permittivity and Born charges with their ground state (40 atoms, 6 k-points, spin-polarised): 19 min on 32 vCPUs (AMD EPYC).", "PBEsol+U single point, 3 runs (40 atoms, spin-polarised): from 15 s (24 k-points) to 51 s (84 k-points) on 16 vCPUs, summing to 88 s.", "PBEsol+U search for the lowest filling of the orbitals (40 atoms, 6 k-points, spin-polarised, light settings): 4.1 min on 4 vCPUs (AMD EPYC).", "PBEsol+U relaxation (40 atoms, 24 k-points, spin-polarised, 6 steps): 40 s on 16 vCPUs (AMD EPYC).", "PBEsol+U single point with band energies, 2 runs (40 atoms, 84 k-points, spin-polarised): 86 s (bands at 37 k-points) and 1.9 min (bands at 67 k-points) on 16 vCPUs (AMD EPYC).", "PBEsol+U DFPT Γ-point phonons, permittivity and Born charges with their ground state (40 atoms, 45 k-points, 96-point k-mesh for the field's response in a reduced basis, spin-polarised): 4.5 h on 16 vCPUs (AMD EPYC).", "Together these used 119 vCPU-hours."]}}